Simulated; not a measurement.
{"formula": "Sr4Sn4O11", "space_group": "Pm", "property": "Bader charges", "method": {"name": "r²SCAN, with Bader's analysis of the density", "program": "our DFT code", "known_error": "In our tests on over 100 crystals, our DFT code's and VASP's mean charges of an element differed by 0.01 e in the median, and by about 0.3 e at most, in perchlorates, where our DFT code's match a calculation with all the electrons."}, "notes": ["Sites are numbered by element in the order of the structure's list, and are given only where an element's atoms differ by 0.05 e or more.", "A Bader charge is not an oxidation state: in a salt it's usually smaller, and in an alloy it also counts how the atoms share the space.", "Our own script averages the atoms' charges, and gives any maximum of the density on a bond between two like atoms of a non-metal or metalloid to those atoms.", "The values leave out spin–orbit coupling.", "The remaining notes are on the crystal's structure and ground state.", "The gap of an oxide of Zn, Cd, In or tetravalent Sn in r²SCAN is often half the real one."], "structure": {"cell": {"a": 5.796, "b": 7.876, "c": 5.824, "beta": 90.27}, "sites": [["Sr", "1a", 0, 0, 0], ["Sr", "1a", 0.4947, 0, 0.5038], ["Sr", "1b", 0.5007, 0.5, 0.5618], ["Sr", "1b", 0.9846, 0.5, 0.0569], ["Sn", "2c", 0.4938, 0.2506, 0.0311], ["Sn", "2c", 0.997, 0.26, 0.5311], ["O", "1a", 0.5684, 0, 0.0539], ["O", "1a", 0.9301, 0, 0.5417], ["O", "1b", 0.4169, 0.5, 0.0055], ["O", "2c", 0.2144, 0.2208, 0.2479], ["O", "2c", 0.2789, 0.213, 0.7504], ["O", "2c", 0.7117, 0.2925, 0.3091], ["O", "2c", 0.772, 0.2866, 0.8119]], "relaxed_in": "r²SCAN", "starting_structure": "a calculated one from the Open Quantum Materials Database"}, "values": {"mean_charges_e": {"Sr": 1.61, "Sn": 2.23, "O": -1.4}, "charges_of_unlike_sites_e": {"Sn1": 2.56, "Sn2": 1.91}, "mean_basin_volumes_Å3": {"Sr": 16.3, "Sn": 12.4, "O": 13.7}}, "ground_state": {"method": "r²SCAN", "program": "our DFT code", "energy_above_hull_meV_per_atom": 84, "magnetic_order": "none"}, "run_times": {"this_property": ["Our DFT code, r²SCAN single point with Bader charges (19 atoms, 150 k-points): 19 s on 16 vCPUs (AMD EPYC)."]}}